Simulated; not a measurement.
{"formula": "Ba2MnSe3", "space_group": "Pnma", "property": "band gap and magnetic moments under pressure", "method": {"name": "r²SCAN+rVV10, from cells of slightly less and more volume with the shape and atoms relaxed, at 0 K", "program": "dft", "known_error": "In our tests of r²SCAN on nine mostly stiff crystals without moments, the gap's dE/d ln V was on average 1.0 eV from the measured one and its dE/dP 7 meV per GPa, though a soft crystal's error per GPa can be many times that, and those tests say nothing of a magnet's slopes."}, "notes": ["The remaining notes are on the crystal's structure and ground state.", "Without a U, the gap in r²SCAN+rVV10 of a compound with moments on an open d shell can be several times too narrow.", "r²SCAN+rVV10 can choose the wrong magnetic order, or give one to a crystal that really has none."], "values": {"gap_slope_with_pressure_meV_per_GPa": -53.5, "gap_slope_with_log_volume_eV": 2.25, "least_direct_gap_slope_with_log_volume_eV": 2.25, "log_moment_slope_with_log_volume": 0.09, "hydrostatic_bulk_modulus_GPa": 42.0}, "structure": {"cell": {"a": 9.117, "b": 4.46, "c": 17.721}, "sites": [["Ba", "4c", 0.0813, 0.25, 0.2129], ["Ba", "4c", 0.2436, 0.25, 0.9568], ["Mn", "4c", 0.1278, 0.25, 0.6336], ["Se", "4c", -0.0016, 0.25, 0.3996], ["Se", "4c", 0.1827, 0.25, 0.7731], ["Se", "4c", 0.3757, 0.25, 0.572]], "relaxed_in": "r²SCAN+rVV10", "starting_structure": "a measured one from the Crystallography Open Database"}, "ground_state": {"method": "r²SCAN+rVV10", "program": "dft", "energy_above_hull_meV_per_atom": 0, "band_gap_eV": 1.87, "magnetic_order": "antiferromagnetic"}, "notes_on_the_results": {"notes": ["With 2% less and more volume (steps of 0.02 in ln V), and the shape and atoms relaxed, in the same magnetic order, the pressure changes by +0.88 and −0.80 GPa, which is a bulk modulus of 42.0 GPa. Each 1% of volume changes a by 0.39%, b by 0.27% and c by 0.34%.", "The r²SCAN+rVV10 gap changes by −47 meV when squeezed and by +43 meV when stretched, so dE/d ln V is 2.25 eV and dE/dP is −53.5 meV per GPa.", "The gap stays direct, so the least direct gap has nearly the same slope.", "The integral of the spin density's size, which is 0.82 μB per atom, changes by −0.18% when squeezed and by +0.17% when stretched, so d ln m/d ln V is 0.09."]}, "run_times": {"this_property": ["r²SCAN+rVV10 relaxation in a fixed cell, 7 runs (48 atoms, 36 k-points, spin-polarised): from 76 s (1 step) to 3.3 min (4 steps) on 16 vCPUs (AMD EPYC), summing to 16 min.", "r²SCAN+rVV10 single point with band energies, 3 runs (48 atoms, 36 k-points, bands at 40 k-points, spin-polarised): 2.4 to 3.8 min each on 16 vCPUs (AMD EPYC), summing to 9.1 min.", "Together these used 6.5 vCPU-hours."]}}